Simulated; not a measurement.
{"formula": "BaFeSi4O10", "space_group": "P4/ncc", "property": "relaxed structure and ground state", "method": {"name": "rev-vdW-DF2", "program": "VASP 6.6.1", "in_general": "The crystal is relaxed with density functional theory in VASP, a plane-wave PAW code, using rev-vdW-DF2, a nonlocal van der Waals functional, with spin. DFT starts from a learned potential's guess (PET-MAD or PET-OMat) where that lies near the starting structure, and from the starting structure too where the guess goes far. A few collinear magnetic orders are tried wherever a moment survives, and the relaxation keeps the starting symmetry unless such an order lowers it. All this is at 0 K, for perfectly ordered crystals, without zero-point energy, spin–orbit coupling or a Hubbard U. VASP gives the energies, forces and stresses, and our own optimiser moves the atoms and the cell, with the stress corrected for the finite cutoff.", "caveats": ["This functional's exchange is a GGA's, which makes a magnetic insulator's gap far too narrow, or closes it. In our test rev-vdW-DF2 gave NiCl₂ 1.0 eV, where HSE06 gave 4.2."]}, "notes": ["This functional's exchange is a GGA's, which makes a magnetic insulator's gap far too narrow, or closes it. In our test rev-vdW-DF2 gave NiCl₂ 1.0 eV, where HSE06 gave 4.2."], "structure": {"origin_choice": 2, "cell": {"a": 7.553, "c": 16.238}, "sites": [["Ba", "4b", 0.75, 0.25, 0], ["Fe", "4c", 0.25, 0.25, 0.0904], ["Si", "16g", 0.0157, 0.0663, 0.346], ["O", "8f", 0.5303, 0.4697, 0.25], ["O", "16g", 0.001, 0.2194, 0.8643], ["O", "16g", 0.024, 0.1173, 0.0895]], "relaxed_in": "rev-vdW-DF2", "starting_structure": "a measured one from the Crystallography Open Database", "before_relaxation": {"space_group": "P4/ncc", "origin_choice": 2, "cell": {"a": 7.516, "c": 16.077}, "sites": [["Ba", "4b", 0.75, 0.25, 0], ["Fe", "4c", 0.25, 0.25, 0.092], ["Si", "16g", 0.0191, 0.0646, 0.3452], ["O", "8f", 0.5258, 0.4742, 0.25], ["O", "16g", 0.0025, 0.2223, 0.8623], ["O", "16g", 0.0254, 0.1085, 0.09]]}}, "values": {"volume_Å3_per_atom": 14.48, "density_g_per_cm3": 3.34, "formation_energy_eV_per_atom": -2.715, "band_gap_eV": 1.21, "least_direct_gap_eV": 1.21, "magnetic_order": "antiferromagnetic", "net_spin_moment_μB_per_formula_unit": 0.0, "largest_atomic_spin_moment_μB": 3.32}, "measured": ["Measured at an unlisted temperature: a = 7.516 Å and c = 16.077 Å (Hazen and Burnham, American Mineralogist 59, 1166, 1974; COD 9000418). The relaxed volume is 2.0% larger. In the measured cell, the relaxed fractional coordinates put every atom within 0.07 Å of its measured place."], "notes_on_the_results": {"notes": ["Relaxed BaFeSi₄O₁₀: space group P4/ncc, 64 atoms in the primitive cell, 14.48 Å³ per atom, 3.34 g/cm³", "Neighbours: Ba has 8 O (4 at 2.72 and 4 at 2.92 Å) [4 more O at 3.57 Å]. Fe has 4 O at 1.98 Å [FeO₄ square]. Si has 4 O at 1.60 to 1.65 Å [SiO₄ tetrahedron, angles 105 to 115°]. O1 has 2 Si at 1.62 Å (176° apart). O2 has 2 Si at 1.64 and 1.65 Å (150° apart) and 1 Ba at 2.92 Å. O3 has 1 Si at 1.60 Å, 1 Fe at 1.98 Å (Si–O–Fe 133°) and 1 Ba at 2.72 Å. The shortest Si–Si distance is 3.18 Å, Fe–Si 3.29 Å and Ba–Si 3.49 Å.", "Formation energy: −2.715 eV per atom, from bcc Ba (space group Im-3m), ferromagnetic bcc Fe (space group Im-3m), Si (space group Fd-3m) and O₂ molecules.", "Magnetism: undecided, since the lowest states are too close to rank with confidence. One has a net moment of 4.0 μB per formula unit, and the results here are for another, which is antiferromagnetic, with no net moment. Spins are parallel out to 6.09 Å, and opposed in all of the Fe–Fe pairs at 7.44 Å and in none at 7.55 Å. The spins form (001) layers 2.9 to 5.2 Å apart, two up and two down. The moments within atomic spheres, whose radii are about 0.4 of each atom's shortest bond and so grow with it, are Fe ±3.32, O3 ±0.06 μB. With these spins parallel, the net moment is 4.00 μB per formula unit, which counts the spin outside the spheres too. A doubled cell would be over our limit of 80 atoms, so spins that are one cell apart were parallel in every start.", "This is the lowest state found from five collinear starts. On the structure relaxed from parallel spins, rougher runs with fewer k-points give the states these energies in meV per Fe, by the share of Fe–Fe pairs that are opposed: this order (none at 6.09 Å and all at 7.44 Å), −0.2; parallel, 0; all at 6.09 Å and all at 7.44 Å, +0.1; all at 6.09 Å and none at 7.44 Å, +0.2. With the full k-points, and relaxed only where that promised a gain, this state lies 0.2 meV per Fe below parallel spins. Relaxing this order promised next to no gain, so its structure is the one to which the parallel start relaxed. The list leaves out the state without moments, which lies at +1791.", "Band gap (rev-vdW-DF2): 1.21 eV, direct, at a point near k = (0.38, 0.21, 0.25). The valence bands are as high at M, to within 0.01 eV. The conduction bands are as low at X, to within 0.01 eV. Here k is in the reciprocal axes of the conventional cell."]}, "run_times": {"this_calculation": ["The learned potential PET-OMat, first guess at the structure, which DFT may not use (64 atoms): 10 s on 4 vCPUs (AMD EPYC).", "VASP, rev-vdW-DF2 single point, 8 runs (64 atoms): from 5.4 min (8 k-points, spin-polarised, light settings) to 29 min (32 k-points, spin-polarised) on 32 vCPUs, summing to 89 min.", "The learned potential PET-OMat, finite-difference Hessian to precondition DFT's relaxation (64 atoms): 22 s on 4 vCPUs (AMD EPYC).", "VASP, rev-vdW-DF2 relaxation (64 atoms, 8 k-points, spin-polarised, 6 steps): 42 min on 32 vCPUs (AMD EPYC).", "VASP, rev-vdW-DF2 single point with band energies (64 atoms, 32 k-points, bands at 57 k-points, spin-polarised): 1.8 h on 32 vCPUs (AMD EPYC).", "Together these used 126 vCPU-hours."]}}